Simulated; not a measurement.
{"formula": "Y3PdSn3Ge2", "space_group": "P-62m", "property": "orbital make-up of the electronic states", "method": {"name": "r²SCAN, with Löwdin's projections of the states", "program": "our DFT code", "known_error": "In our tests on 61 crystals, our DFT code and VASP agreed within 0.05 eV on a centre and 1 point on a share nine times in ten, but another choice of orbitals often changes a share by 10 to 60% of itself, and typically moves a centre by 0.1 eV, or by 0.3 for an early metal's d and 0.7 for a metal's p."}, "notes": ["Our DFT code projects the states on free atoms' orbitals, made orthogonal by Löwdin's method, and our own script averages over energy, so counts and shares are approximate.", "A shell's centre is the mean energy of the middle 80% of its filled states, over all its element's atoms, and its marks are the means around their 10% and 90% points. Its count includes its share of the bonds, so a formally empty shell has one too.", "Energies are from the Fermi level, and states are counted down to −12 eV, or −17 for Y 4d, Sn 5s, Sn 5p, Ge 4s and Ge 4p. A shell may have gaps between its marks, so its centre is a mean and needn't be a level. Weight in a distant band can pull a mark far out, and the centre too.", "Densities of states are of both spins, and are converged to about 5%, except beside narrow peaks and in dips. Those at the Fermi level are averaged over about 0.1 eV, so beside a steep edge they take in its tail.", "The rest of the states lies in shells that aren't named, such as most elements' outer s, or in no orbital, as between the atoms. Most metals' empty p shells aren't projected on, so their neighbours' counts and shares take in part of that weight.", "The d shell of Y is wide enough to take in part of the neighbours' states, so its weight in the filled states and at the Fermi level can be too high.", "These states are calculated without spin–orbit coupling, which would split Sn 5p."], "values": {"filled_shells": {"Y 4d": {"electrons_per_atom": 2.1, "centre_eV": -2.65, "lower_mark_eV": -7.9, "upper_mark_eV": -0.3}, "Pd 4d": {"electrons_per_atom": 9.3, "centre_eV": -3.82, "lower_mark_eV": -5.0, "upper_mark_eV": -2.2}, "Sn 5s": {"electrons_per_atom": 1.4, "centre_eV": -7.58, "lower_mark_eV": -10.4, "upper_mark_eV": -1.6}, "Sn 5p": {"electrons_per_atom": 2.6, "centre_eV": -3.53, "lower_mark_eV": -7.7, "upper_mark_eV": -0.9}, "Ge 4s": {"electrons_per_atom": 1.4, "centre_eV": -8.73, "lower_mark_eV": -10.6, "upper_mark_eV": -3.4}, "Ge 4p": {"electrons_per_atom": 2.9, "centre_eV": -3.06, "lower_mark_eV": -6.5, "upper_mark_eV": -1.1}}, "states_at_the_fermi_level_per_eV_per_atom": 0.51, "mean_states_per_eV_per_atom_in_ranges_from_the_fermi_level": {"−1.5 to 0 eV": 0.41, "−0.3 to 0 eV": 0.49, "0 to 0.3 eV": 0.55, "0 to 1.5 eV": 0.57}, "shares_at_the_fermi_level_percent": {"Y 4d": 45, "Sn 5p": 21, "Ge 4p": 14, "Sn 5s": 7, "Pd 4d": 5, "Ge 4s": 3, "the rest": 5}, "states_at_the_fermi_level_per_eV_per_atom_of_its_element": {"Y 4d": 0.69, "Pd 4d": 0.25, "Sn 5s": 0.1, "Sn 5p": 0.33, "Ge 4s": 0.073, "Ge 4p": 0.32}}, "structure": {"cell": {"a": 7.527, "c": 4.215}, "sites": [["Y", "3f", 0.4026, 0, 0], ["Pd", "1a", 0, 0, 0], ["Sn", "3g", 0.7525, 0, 0.5], ["Ge", "2d", "1/3", "2/3", 0.5]], "relaxed_in": "r²SCAN", "starting_structure": "a calculated one from the Alexandria database"}, "ground_state": {"method": "r²SCAN", "program": "our DFT code", "energy_above_hull_meV_per_atom": 92, "magnetic_order": "none"}, "notes_on_the_results": {"notes": ["Within 1.5 eV of the Fermi level the density of states, per eV and atom and averaged over about 0.1 eV, is highest (0.78) at +1.00 eV. Within 1.5 eV of the Fermi level it is lowest (0.27) at −1.10 eV."]}, "run_times": {"this_property": ["Our DFT code, r²SCAN single point with density of states (9 atoms, 324 k-points, 1,600-point k-mesh for the density of states): 21 s on 16 vCPUs (AMD EPYC)."]}}